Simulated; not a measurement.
{"formula": "Cs3Ti2Br9", "space_group": "Cmc2_1", "property": "relaxed structure and formation energy", "method": {"name": "r²SCAN+U+rVV10 (U = 1.4 eV on Ti)", "program": "dft", "known_error": "On oxides and halides with a U in our tests, it missed measured formation enthalpies by 0.03 eV per atom and volumes by 2% on average. Its competing phases and elements may have used any of our builds. Put on one zero, their energies agreed within 0.13 meV per atom in nine of ten, but about one magnetic run in fifty ended in another state."}, "notes": ["A learned potential took the relaxation's first steps, and DFT finished it. No distortion of lower symmetry was looked for, except any that an order of spins or orbitals brings, so the crystal may be unstable against one.", "The hull is built from a list of measured and predicted phases of these elements, in the same method. Most of those were relaxed by a learned potential and then loosely by DFT, which in a few left the potential's cell as it was.", "The energies of the metals with a U, and of O₂, F₂ and Cl₂, each have a shift that is fitted to measured formation enthalpies.", "A label such as Cs1 counts that element's sites, in the structure's order.", "The formation energy is relative to bcc Cs, Ti's fitted energy and solid Br₂.", "In our tests on five chlorides and bromides, the gap in r²SCAN with a U was up to 1.5 eV too narrow.", "r²SCAN+U+rVV10 can choose the wrong magnetic order, or give one to a crystal that really has none.", "A U can give moments to a compound with one d electron that really has none, as it does the metal SrVO₃, and VO₂, whose ions really pair.", "With a U, an order of the d orbitals can distort a crystal far more than it really does."], "caution": "Some of these results are doubtful; see the notes after them.", "structure": {"cell": {"a": 7.521, "b": 13.164, "c": 18.818}, "sites": [["Cs", "4a", 0, 0.0057, 0], ["Cs", "4a", 0, 0.3275, 0.3277], ["Cs", "4a", 0, 0.3349, 0.6737], ["Ti", "4a", 0, 0.3378, 0.0942], ["Ti", "4a", 0, 0.3404, 0.9084], ["Br", "4a", 0, 0.1726, 0.1634], ["Br", "4a", 0, 0.1762, 0.8384], ["Br", "4a", 0, 0.4966, 0.0029], ["Br", "8b", 0.2359, 0.2592, 0.0003], ["Br", "8b", 0.2435, 0.4216, 0.8378], ["Br", "8b", 0.2497, 0.4141, 0.1628]], "relaxed_in": "r²SCAN+U+rVV10 (U = 1.4 eV on Ti)", "before_relaxation": {"source": "a calculated one from the Materials Cloud three-dimensional crystals database, as copied in the data set Massive Atomic Diversity", "space_group": "P6_3/mmc", "cell": {"a": 7.536, "c": 18.557}, "sites": [["Cs", "2b", 0, 0, 0.25], ["Cs", "4f", "1/3", "2/3", 0.0724], ["Ti", "4f", "1/3", "2/3", 0.6652], ["Br", "6h", 0.5054, 0.0108, 0.25], ["Br", "12k", 0.1729, 0.3458, 0.5914]]}}, "values": {"formation_energy_eV_per_atom": -1.778, "energy_above_hull_meV_per_atom": 0, "band_gap_eV": 1.51, "gap_is_direct": true, "least_direct_gap_eV": 1.51, "density_g_per_cm3": 4.33, "volume_Å3_per_atom": 33.27, "magnetic_order": "ferromagnetic", "kind_of_order_is_decided_in_this_method": false, "net_moment_μB_per_formula_unit": 2.0, "dimensions_of_bonding": 3, "is_polar": true, "nearest_neighbours_Å": {"Ti–Br": 2.49, "Cs–Br": 3.7}, "neighbours": {"Cs1": "12 Br at 3.76 to 3.80 Å [CsBr₁₂ anticuboctahedron]", "Cs2 and Cs3": "12 Br at 3.70 to 4.03 Å [CsBr₁₂ cuboctahedron]", "Ti1 and Ti2": "6 Br at 2.49 to 2.72 Å [TiBr₆ octahedron, angles 82 to 98°]", "Br1, Br2, Br5 and Br6": "1 Ti at 2.49 to 2.53 Å and 4 Cs at 3.70 to 3.81 Å", "Br3 and Br4": "2 Ti at 2.70 to 2.72 Å (80 to 81° apart) and 4 Cs at 3.76 to 4.03 Å"}, "shortest_distances_of_other_pairs_Å": {"Ti–Ti": 3.5}, "lowest_mixture_of_other_formulas": [{"formula": "Cs2TiBr5", "space_group": "P4/mmm", "share_of_atoms": 0.762, "formation_energy_eV_per_atom": -1.78, "structure_is_from": "Alexandria"}, {"formula": "CsTi2Br7", "space_group": "P2_1/m", "share_of_atoms": 0.238, "formation_energy_eV_per_atom": -1.596, "structure_is_by_analogy": true}], "energy_above_that_mixture_meV_per_atom": -42}, "measured": ["Measured on Cs3Ti2Br9 (P63/mmc): formation enthalpy -623 kcal/mol, or -1.93 eV/atom.", "Measured on Cs3Ti2Br9 (P63/mmc): formation enthalpy -623 kcal/mol."], "notes_on_the_results": {"notes": ["The crystal's relaxation began in space group P6_3/mmc with 28 atoms in the primitive cell, and didn't keep that symmetry.", "Through its 6 Br, each Ti shares a face with 1 Ti. That count leaves out Cs.", "No other structure of this formula was found to lie lower.", "The magnetic order is undecided, since the lowest states are too close to rank with confidence.", "The gap depends on the order: in r²SCAN+U+rVV10 and on the same k-points, another state, with opposed spins and no net moment, has a gap that is 0.06 eV wider.", "Occupations of the d shells' natural orbitals, out of 1 for each spin, with U = 1.4 eV on Ti: Ti2, majority 0.99, 0.29, 0.25, 0.12, 0.11 and minority 0.24, 0.23, 0.10, 0.09, 0.07; Ti1, majority 0.98, 0.29, 0.26, 0.11 × 2 and minority 0.24, 0.23, 0.10, 0.09, 0.07.", "The electrons with a U may settle in several states, and this is the lowest that a search found in this cell. The orbitals with a U have less symmetry than the starting structure, and the atoms were free to follow.", "The band gap is direct, at the zone-boundary point k = (0, 1, 0). Both edges of the gap belong to the majority spin. Here k is in the reciprocal axes of the conventional cell."]}, "run_times": {"relaxation_and_ground_state": ["The learned potential PET-MAD, first guess at the structure, which DFT may not use (28 atoms): 14 s on 4 vCPUs (AMD EPYC).", "r²SCAN+U+rVV10 single point (28 atoms, 18 k-points, spin-polarised): 52 s on 16 vCPUs (AMD EPYC).", "r²SCAN+U+rVV10 search for the lowest filling of the orbitals, 3 runs (28 atoms, 4 k-points, spin-polarised, light settings): 7.4 to 34 min each on 4 vCPUs (AMD EPYC), summing to 59 min.", "r²SCAN+U+rVV10 single point, 20 runs (spin-polarised): from 18 s (28 atoms, 9 k-points, light settings) to 65 s (56 atoms, 8 k-points, light settings) on 16 vCPUs (AMD EPYC), summing to 13 min.", "r²SCAN+U+rVV10 single point (28 atoms, 12 k-points, light settings): 27 s on 4 vCPUs (AMD EPYC).", "r²SCAN+U+rVV10 relaxation, 6 runs (28 atoms, spin-polarised): from 62 s (12 k-points, 4 steps) to 1.9 min (50 k-points, 3 steps) on 16 vCPUs (AMD EPYC), summing to 9.2 min.", "r²SCAN+U+rVV10 single point with band energies, 2 runs (28 atoms, 50 k-points, spin-polarised): 70 s (bands at 5 k-points) and 99 s (bands at 29 k-points) on 16 vCPUs (AMD EPYC).", "Together these used 11 vCPU-hours."]}}